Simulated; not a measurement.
{"formula": "Y0.5Zr0.5B2", "space_group": "P6/mmm", "property": "random alloy", "of": {"alloy": "Y1-xZrxB2", "x": 0.5}, "method": {"name": "r²SCAN on a special quasirandom cell of 60 atoms, at 0 K and without the entropy of mixing", "program": "The DFT code, and icet 4.0 for the arrangement", "known_error": "We have no test on such alloys, and in our tests on eight alloys of two metals, the mixing energy missed the measured or fitted one by 17 meV per atom on average, and by 48 in Cu–Au."}, "notes": ["Neither end member was found to have moments, and the cell was calculated without spin.", "The distances are means over each shared site's 12 nearest atoms.", "The formation energy is relative to hcp Y (ferromagnetic in r²SCAN, unlike the real metal; the moments lower that metal by about 40 meV per Y atom), ω-Zr (lower in r²SCAN than its usual form) and α-rhombohedral B."], "caution": "Some of these results are doubtful; see the notes after them.", "values": {"mixing_energy_meV_per_atom": 21.3, "interaction_parameter_eV_per_shared_site": 0.255, "formation_energy_eV_per_atom": -0.825, "density_g_per_cm3": 5.54, "volume_Å3_per_atom": 11.15, "volume_above_vegards_law_percent": -0.3, "mean_nearest_neighbour_distances_Å": {"Y–B": 2.65, "Zr–B": 2.61}}, "structure": {"cell": {"a": 3.23, "c": 3.704}, "sites": [[{"Y": 0.5, "Zr": 0.5}, "1a", 0, 0, 0], ["B", "2d", "1/3", "2/3", 0.5]], "relaxed_in": "r²SCAN", "starting_structure": "one between the relaxed YB2 and ZrB2, both begun in the structure of YB2, which is a measured one from the Crystallography Open Database"}, "ground_state": {"method": "r²SCAN", "program": "dft", "energy_above_hull_meV_per_atom": 27}, "notes_on_the_results": {"notes": ["Among measured and predicted phases the hull is of YZrB4 (P6/mmm), and lies 6 meV per atom below the end members in this structure, from which the mixing energy is taken.", "The mixing energy takes the end members on the cell's own k-points, and would be 21.1 meV per atom with them on their usual meshes. In our tests on small cells of metals, the k-points left errors of up to 4 meV per atom in the mixing energy.", "The structure is the supercell's average, in YB2's symmetry, and the atoms lie up to 0.09 Å from its sites. A learned potential took the relaxation's first steps, and DFT finished it.", "The crystal lies 27 meV per atom above another structure of this formula, one from OQMD in space group P6/mmm. That structure has a formation energy of −0.852 eV per atom and 11.2 Å³ per atom, and is listed with 6 atoms in its primitive cell. On its own mesh of k-points, that structure's gap is zero in r²SCAN."]}, "run_times": {"this_property": ["r²SCAN single point, 5 runs (3 atoms): from 3 s (294 k-points, spin-polarised) to 21 s (3,600 k-points) on 4 vCPUs (AMD EPYC), summing to 33 s.", "r²SCAN relaxation, 2 runs (3 atoms): 4 s (1,210 k-points, 5 steps) and 7 s (6,800 k-points, 4 steps) on 4 vCPUs (AMD EPYC).", "r²SCAN single point with band energies (3 atoms, 1,440 k-points, bands at 414 k-points): 4 s on 4 vCPUs (AMD EPYC).", "The learned potential PET-MAD, first guess at the structure, which DFT may not use (3 atoms): 9 s on 4 vCPUs (AMD EPYC).", "r²SCAN single point, 5 runs (3 atoms): from 5 s (7×7×7 k-mesh, spin-polarised) to 35 s (3,600 k-points) on 4 vCPUs (Intel Xeon), summing to 59 s.", "r²SCAN single point (60 atoms, 180 k-points): 2.3 min on 16 vCPUs (Intel Xeon).", "r²SCAN relaxation, 2 runs (3 atoms, 5 steps): 11 s (1,584 k-points) and 35 s (8,379 k-points) on 4 vCPUs (Intel Xeon).", "r²SCAN relaxation (60 atoms, 4×4×4 k-mesh, 4 steps): 1.9 min on 16 vCPUs (Intel Xeon).", "r²SCAN single point with band energies (3 atoms, 1,584 k-points, bands at 500 k-points): 9 s on 4 vCPUs (Intel Xeon).", "The learned potential PET-MAD, relaxations of the shaken end members, with the choice of their supercell (60 atoms): 26 s on 4 vCPUs (AMD EPYC).", "icet and the learned potential PET-MAD, search for a special quasirandom structure, and its relaxation to start DFT from (60 atoms): 25 s on 4 vCPUs (AMD EPYC).", "Together these used 82 vCPU-minutes.", "Its runs, timed or not, include those on its pure end members."]}}